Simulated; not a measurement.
{"formula": "Ti2FeNiBi2", "space_group": "I-42d", "property": "electronic permittivity and Born charges", "method": {"name": "HSE06 perturbation theory, with the ions held, on the structure from r²SCAN", "program": "dft", "known_error": "In our tests of HSE06 on 15 magnetic insulators, beside four in which it gave no value or didn't finish, the electronic permittivity was typically 6% from the measured one, and no crystal's mean error was much over 10%, except in two compounds of Eu, whose values were 20 and 51% too high."}, "notes": ["The values leave out spin–orbit coupling.", "The remaining notes are on the crystal's structure and ground state.", "r²SCAN puts the magnetic metals Cr, Fe and Co too low in energy beside many of their compounds, so one that has been made can seem unstable, most of all where that element is among its competing phases.", "Without spin–orbit coupling, the gap in r²SCAN of a compound of Pb, Bi or Po can be far wider than the real one, as it is in PbTe and Bi₂Te₃.", "r²SCAN can choose the wrong magnetic order, or give one to a crystal that really has none."], "caution": "Some of these results are doubtful; see the notes after them.", "structure": {"cell": {"a": 6.053, "c": 12.083}, "sites": [["Ti", "8d", 0.2384, 0.25, 0.125], ["Fe", "4a", 0, 0, 0], ["Ni", "4b", 0, 0, 0.5], ["Bi", "8d", 0.7458, 0.25, 0.125]], "relaxed_in": "r²SCAN", "starting_structure": "a calculated one from the Open Quantum Materials Database"}, "values": {"electronic_permittivity": null, "refractive_index": null, "principal_refractive_indices": null, "birefringence": null, "reflectance_below_the_gap": null, "electronic_polarisability_Å3_per_formula_unit": null, "electronic_permittivity_tensor": null, "born_charges_e": null}, "ground_state": {"method": "r²SCAN", "program": "dft", "energy_above_hull_meV_per_atom": 46, "magnetic_order": "ferrimagnetic"}, "notes_on_the_results": {"notes": ["No permittivity is given. In HSE06 this magnet came out with no gap, or almost none. Its states weren't searched in that functional, so that needn't be the lowest."]}, "run_times": {"this_property": ["HSE06 single point (12 atoms, 36 k-points, spin-polarised): 47 s on 16 vCPUs (AMD EPYC)."]}}